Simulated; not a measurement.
{"formula": "(NH3OH)2TiF6·2H2O", "space_group": "P2_1/c", "property": "refractive index and optical absorption", "method": {"name": "r²SCAN+U+rVV10 by independent particles, moved to HSE06's gap, without excitons, local fields, phonons or spin–orbit coupling", "program": "dft", "known_error": "In our tests on three crystals of molecules or rare-gas atoms the refractive index was 6 to 9% too high, partly because their relaxed cells are denser than the measured ones."}, "notes": ["The onsets rest on HSE06's gap, which is too narrow in such crystals, and leave out excitons, which lower a real edge and so take back much of that error, or reverse it. In our two tests, that gap lay 0.3 and 0.4 eV above the measured edge of absorption.", "Coordinates of k are in the reciprocal axes of the conventional cell.", "The remaining notes are on the crystal's structure and ground state.", "In our tests on five chlorides and bromides, the gap in r²SCAN with a U was up to 1.5 eV too narrow. We have tested no fluoride, whose gap may be several eV too narrow."], "values": {"refractive_index_at_long_wavelengths": 1.51, "electronic_permittivity": 2.29, "refractive_index_at_589_nm": 1.52, "refractive_index_at_589_nm_by_polarisation": {"perpendicular to the bc plane": 1.5, "along b": 1.52, "along c": 1.55}, "birefringence_at_long_wavelengths": 0.042, "birefringence_at_589_nm": 0.042, "abbe_number": 63, "onset_of_direct_absorption_at_1_per_μm_eV": 5.96, "onset_above_band_gap_eV": 0.1, "onset_of_direct_absorption_at_10_per_μm_eV": 7.36, "direct_absorption_at_589_nm_per_μm": 0, "efficiency_of_an_ideal_solar_cell_0.5_μm_thick_by_direct_absorption_percent": 0.0}, "structure": {"cell": {"a": 6.011, "b": 9.954, "c": 7.389, "beta": 110.94}, "sites": [["N", "4e", 0.3938, 0.202, 0.7882], ["H", "4e", 0.1438, 0.6257, 0.1665], ["H", "4e", 0.163, 0.6225, 0.9579], ["H", "4e", 0.2332, 0.2438, 0.778], ["H", "4e", 0.3308, 0.0536, 0.6085], ["H", "4e", 0.4382, 0.1268, 0.8908], ["H", "4e", 0.5261, 0.224, 0.3267], ["Ti", "2a", 0, 0, 0], ["O", "4e", 0.2488, 0.6041, 0.0955], ["O", "4e", 0.3751, 0.1505, 0.6059], ["F", "4e", -0.0286, 0.1452, 0.1533], ["F", "4e", 0.0543, 0.6141, 0.7116], ["F", "4e", 0.3265, 0.0341, 0.0743]], "relaxed_in": "r²SCAN+U+rVV10 (U = 1.4 eV on Ti)", "starting_structure": "a measured one from the Crystallography Open Database"}, "ground_state": {"method": "r²SCAN+U+rVV10", "program": "dft", "energy_above_hull_meV_per_atom": 126, "magnetic_order": "none"}, "notes_on_the_results": {"notes": ["Every transition is moved up by 1.44 eV, which makes the least direct gap 5.87 eV, as in HSE06. That is also its band gap.", "The transition across r²SCAN+U+rVV10's least direct gap, at the zone-boundary point k = (0.5, 0, 0), is forbidden or nearly so: its Kane energy 2|p|²/m is under 0.01 eV. The first transition at that point whose mean Kane energy is 1 eV or more lies 1.84 eV higher.", "Some polarisation reaches 1 per μm at 5.91 eV, and at 6.02 eV all of them do, a spread of 0.11 eV.", "Up to 13 eV, the mean ε₂, smoothed, has 6 peaks, of which the lowest in energy and the most prominent are 0.15 at 6.1 eV, 2.8 at 7.8 eV, 2.5 at 10.2 eV and 2.0 at 11.1 eV.", "The remaining notes are on the crystal's structure and ground state.", "Its volume ends 5% smaller than in the measured structure from which it began. The calculation leaves out thermal and zero-point expansion."]}, "run_times": {"this_property": ["HSE06 single point with band energies (50 atoms, 12 k-points, bands at 1 k-point): 1.8 min on 16 vCPUs (AMD EPYC).", "r²SCAN+U+rVV10 single point with independent-particle optics, 2 runs (50 atoms, 108 k-points): 48 s (1 k-point for the optics, 82 empty bands) and 16 min (119 empty bands) on 16 vCPUs (AMD EPYC).", "Together these used 4.9 vCPU-hours."]}}